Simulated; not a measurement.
{"material": "an amorphous solid of 12.2% Sc₂O₃, 22.0% Al₂O₃, 65.8% SiO₂ by moles", "nominal_atomic_percent": {"Al": 11.94, "O": 63.57, "Sc": 6.61, "Si": 17.87}, "how_its_cells_were_made": "The learned potential PET-MAD-S 1.6 cooled 6 melts of about 99 atoms (starting temperature 3700 to 4200 K) at 81 to 93 K/ps, with its pressure corrected to DFT's, to 45% of their starting temperature, and then to 300 K in a few ps. VASP, in r²SCAN+rVV10 without spin, then relaxed each glass's atoms and volume at 0 K. Springs kept the hot anions from pairing. So fast a quench leaves more disorder than a real glass has, and the composition may really crystallise or unmix.", "cells": 6, "density": {"method": "The volume that VASP's r²SCAN+rVV10 gave after the learned potential's quench.", "known_error": "It was 4% from the measured density (root mean square) in 45 oxide glasses and dense films.", "g_per_cm3": 2.78}, "thermal_conductivity": {"method": "Calculated by the harmonic theory of Allen and Feldman, in r²SCAN+rVV10 without spin, by our plane-wave PAW DFT code. That relaxed each cell's atoms again at its volume, to 0.003 eV/Å, and found its force constants by perturbation theory, at 500 eV and Γ. They were interpolated to 4×4×4 wavevectors, with the long-ranged forces of the Born charges. A mode's diffusivity sums its couplings to the others by the heat flux, and we gave that sum's delta function a Gaussian's standard deviation of 1.4 to 1.5 meV, which is four spacings of the lower half of the modes. The modes have Bose–Einstein statistics, and the structure is frozen at every temperature. Anharmonicity, the long free paths of sound waves, any electrons' heat and a film's interfaces are left out.", "known_error": "It usually reads low, and it failed its check on films. For about 55 bulk oxide glasses at room temperature, it gave a median 0.8 of the measured value, and 0.65 to 1.1 for eight in ten. About a quarter of those were measured as diffusivities, which we multiplied by our own heat capacities. For 19 oxide and nitride films the median was 0.8 too, but that range was 0.5 to 1.6, and it predicted the changes between one laboratory's films no better than assuming none. In–Zn and In–Ga–Zn oxides read 0.45 to 0.75, and no oxide of Hf or Zr could be checked. Other temperatures are nearly unchecked, and the cold values can be much lower still, as Si₃N₄'s was at 100 K.", "numerical_tests": "In tests on three to fourteen oxide cells each, other k-points, a higher cutoff or HSE06 moved the value at 300 K by under 2%. Twice the atoms moved Al₂O₃'s by 2%, and SiO₂'s by −1 ± 8%. VASP's force constants, with our own sum, agreed within 3% in two cells.", "at_300_k_w_per_m_k": 0.951, "its_standard_error_over_the_cells": 0.03, "by_cell_at_300_k_w_per_m_k": {"1": 0.923, "2": 1.01, "3": 0.855, "4": 1.04, "5": 0.94, "6": 0.935}, "thermal_diffusivity_at_300_k_mm2_per_s": 0.464, "by_temperature_w_per_m_k": {"100 K": 0.449, "150 K": 0.642, "200 K": 0.779, "250 K": 0.878, "300 K": 0.951, "400 K": 1.05, "500 K": 1.11, "600 K": 1.15}}, "minimum_thermal_conductivity": {"method": "Cahill and Pohl's formula, for comparison, with the speeds of sound from Voigt's averages of VASP's r²SCAN+rVV10 elastic constants. For those a learned potential proposed how the ions follow a strain.", "known_error": "For about 75 oxides and nitrides, the value at 300 K was a median 1.0 times the measured one, and 0.7 to 1.6 for eight in ten. Such cells' Young's moduli average about a fifth under the measured ones, so the speeds are probably a tenth low.", "longitudinal_and_transverse_speeds_km_per_s": [6.47, 3.69], "at_300_k_w_per_m_k": 1.2, "at_high_temperature_w_per_m_k": 1.4}, "thermodynamics": {"method": "Our harmonic sums over the same r²SCAN+rVV10 modes of our DFT code, at constant volume.", "known_error": "They weren't checked against measurements. They leave out anharmonicity, expansion, the glass transition and the configurational entropy.", "heat_capacity_j_per_g_k": {"100 K": 0.254, "150 K": 0.411, "200 K": 0.543, "250 K": 0.651, "300 K": 0.738, "400 K": 0.866, "500 K": 0.949, "600 K": 1.0}, "vibrational_entropy_at_300_k_j_per_k_and_mole_of_atoms": 14.5, "zero_point_energy_mev_per_atom": 94.7}, "vibrations": {"method": "Our sums over the same harmonic r²SCAN+rVV10 modes and Allen–Feldman diffusivities of our DFT code, with the cells pooled. A participation ratio is 1 where all atoms share a mode's energy equally.", "known_error": "They weren't checked against measurements. In four cells of various glasses, VASP's wavenumbers agreed within about 5 cm⁻¹ (root mean square). So small a cell describes the lowest band poorly, and overstates a localised mode's participation ratio.", "columns": ["per cent of the modes", "their mean diffusivity in mm²/s", "per cent of the conductivity at 300 K", "their mean participation ratio at Γ", "per cent of the infrared intensity at Γ, by the Born charges of every cell"], "by_wavenumber_per_cm": {"0 to 100": [4.7, 0.933, 14.7, 0.4, 0.4], "100 to 200": [12.9, 0.653, 27.4, 0.47, 1.4], "200 to 300": [14.1, 0.513, 21.9, 0.45, 3.8], "300 to 400": [13.6, 0.402, 14.8, 0.46, 8.3], "400 to 500": [11.7, 0.337, 9.3, 0.44, 11.1], "500 to 600": [8.7, 0.29, 5.0, 0.36, 7.6], "600 to 700": [6.9, 0.259, 2.9, 0.32, 7.1], "700 to 800": [6.3, 0.204, 1.7, 0.22, 8.9], "800 to 900": [5.0, 0.126, 0.6, 0.14, 11.3], "900 to 1000": [5.9, 0.156, 0.7, 0.13, 13.7], "1000 to 1100": [5.9, 0.184, 0.6, 0.14, 15.7], "1100 to 1200": [4.0, 0.257, 0.4, 0.11, 9.6], "1200 to 1300": [0.5, 0.129, 0.0, 0.03, 1.2]}}, "dielectric_response": {"method": "Perturbation theory in r²SCAN+rVV10 by our DFT code, on a shifted 2×2×2 mesh, with the ions' part from the harmonic modes at Γ. One soft mode can dominate that part in a cell, so these are medians over every cell.", "known_error": "These weren't themselves checked against measurements. In 356 oxide cells both constants were a median 2% above those of a method in VASP, whose static constant erred by about 25% against measured oxides. That one was 1.6 to 1.8 times too high for five of nine films with much La or Zr, and only 0.4 to 0.6 of the four highest measured constants, those of Nb₂O₅, SrTa₂O₆, LaLuO₃ and a bismuth borate.", "electronic_dielectric_constant": 2.65, "static_dielectric_constant": 7.02, "mean_born_charges_e": {"Al": 2.78, "O": -1.79, "Sc": 3.36, "Si": 3.23}}, "run_times": ["r²SCAN+rVV10 relaxation, perturbation theory with a field and Allen–Feldman sums in our DFT code, 6 runs (96 to 104 atoms): 389 to 511 s each on 16 vCPUs (AMD EPYC)."]}